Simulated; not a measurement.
{"material": "Ta on CdTe(001)", "family": "semiconductors under one contact", "design": {"semiconductor": "CdTe", "face": "(001)", "contact": "Ta"}, "name": "Ta on CdTe(001)", "semiconductor": "CdTe", "semiconductor_face": "(001)", "contact": "Ta", "contact_structure": "bcc", "contact_space_group": "Im-3m", "spin": "none, so any magnetic order is left out", "terminating_element": null, "segregated_element": null, "method": "Periodic cells of alternating semiconductor and contact, each with two interfaces and its own orientation of the contact, which takes the strain. The learned potential PET-MAD chose each cell's endings and arrangement. Our DFT code then relaxed all but the semiconductor's middle in r²SCAN (PAW, 480 eV). A barrier joins r²SCAN's Fermi level to the bulk's HSE06 band edges through the electrostatic potential in that middle, with spin–orbit coupling in the valence edge. It and the interface energy are means of the cell's two interfaces. The interface energy is against the bulk semiconductor and the strained contact, whose strain energy is the learned potential's, at the chemical potentials given, and against the pure element for any added atoms. A relaxation has settled once its forces are under 0.12 eV/Å and the next step promises under 0.03 eV, or once they are under 0.35 eV/Å and two steps have gained under 0.03 eV.", "check_against_measurements": {"summary": "The calculated electron barriers were compared with 84 published values, for cleanly laid metals and a few silicides on 16 semiconductors, and their difference between two semiconductors under one contact was 0.42 eV off (root mean square), or 0.38 eV without two partly finished cases. Diamond, SiC, GaN and ZnO were then set aside, as their barriers had been 0.6 to 1.2 eV off in separate checks of changing the contact, and on the other eleven it was 0.30 eV off, against 0.58 eV for predicting none, with barriers that were 0.16 eV too low on average, and nearly 0.4 eV on ZnS, ZnTe and CdTe. The difference between two contacts on one III–V crystal was worse than predicting none, and so was that between two nitrides or other such compounds on Si or Ge. On Ge, counting a later comparison, six of the seven contacts that were calculated under 0.35 eV measure 0.49 to 0.60. The ordered alloys, InAs, GaSb, AlSb, AlP, BP, BAs, BeTe, CdSe, the polar faces of CdS, compound contacts on any of these but Si and Ge, hole barriers, interface energies and the effect of changing the face are unchecked.", "properties": {"electron barrier": {"bar": "missed, with an error in a change of 0.42 eV, against a bar of 0.40 and 1.50 for predicting no change, once two partly finished cases are counted", "least_change_taken_as_resolved": "0.45 eV"}}, "failed": {"a barrier's change between two contacts on one III–V crystal": "an error in a change of 0.22 eV, against a bar of 0.40 and 0.17 for predicting no change", "a barrier's change between two nitrides or other such compounds on Si or Ge": "an error in a change of 0.36 eV, against a bar of 0.40 and 0.26 for predicting no change"}}, "notes": ["every interface is clean and at 0 K; the search lets the outer 3 to 4 Å of each crystal mix, which for a reactive metal can take up most or all of the contact, as that may be only 11 Å thick", "the search is short and can miss the lowest arrangement, and the barriers have no image lowering or band bending", "the k-mesh is shifted to leave out the zone's centre, so states at a band's very edge aren't sampled; a negative barrier means that the Fermi level lies in the band, and its size is rough", "VASP supplied the band edges' small steps from the k-mesh to the true extrema, and the spin–orbit shift"], "caution": "Some of these results are doubtful; see the notes after them.", "electron_barrier_eV": 0.58, "hole_barrier_eV": 0.66, "hse06_band_gap_eV": 1.24, "interface_energy_J_per_m2": 0.69, "values_are": "means over the cells", "cells_without_a_result": 0, "barrier_standard_error_eV": 0.1, "barrier_standard_error_is": "from the 0.14 eV by which such a contact's cells usually scatter", "chemical_potentials_against_the_elements_eV": {"Cd": -0.57, "Te": -0.57, "Ta": 0.0}, "cells": [{"contact_face": "(110)", "contact_strains_percent": [5.3, -0.7], "area_angstrom2": 64.6, "formula": "Cd21Ta48Te26", "electron_barrier_eV": 0.6, "hole_barrier_eV": 0.64, "interface_energy_J_per_m2": 0.62, "depth_of_the_deepest_atom_whose_bonding_differs_from_the_bulks_angstrom": 3.4, "k_mesh": [4, 4, 1], "largest_force_eV_per_angstrom": 0.082, "relaxation_settled": true, "thickest_mixed_layer_angstrom": 0.0, "contact_atoms": 48, "contact_atoms_over_3.6_angstrom_from_the_semiconductors": 32, "structure_from_the_learned_potential": {"lattice_angstrom": [[4.639, 4.639, 0.0], [-9.278, 4.639, 0.0], [-4.325, -0.317, 38.551]], "species": ["Ta", "Ta", "Ta", "Ta", "Ta", "Ta", "Ta", "Ta", "Ta", "Ta", "Ta", "Ta", "Ta", "Ta", "Ta", "Ta", "Te", "Te", "Te", "Te", "Cd", "Cd", "Cd", "Te", "Te", "Te", "Cd", "Cd", "Cd", "Te", "Te", "Te", "Cd", "Cd", "Cd", "Te", "Te", "Te", "Cd", "Cd", "Cd", "Te", "Te", "Te", "Cd", "Cd", "Cd", "Te", "Te", "Te", "Cd", "Cd", "Cd", "Te", "Te", "Te", "Cd", "Cd", "Cd", "Te", "Te", "Te", "Te", "Ta", "Ta", "Ta", "Ta", "Ta", "Ta", "Ta", "Ta", "Ta", "Ta", "Ta", "Ta", "Ta", "Ta", "Ta", "Ta", "Ta", "Ta", "Ta", "Ta", "Ta", "Ta", "Ta", "Ta", "Ta", "Ta", "Ta", "Ta", "Ta", "Ta", "Ta", "Ta"], "cartesian_positions_angstrom": [[-3.514, 3.176, -15.909], [-1.188, 5.501, -15.908], [-6.982, 6.658, -15.783], [-4.673, 8.97, -15.78], [-0.603, 2.593, -15.768], [-4.089, 6.081, -15.769], [1.718, 4.905, -15.739], [-6.422, 3.768, -15.745], [-0.031, 6.661, -13.711], [-2.342, 4.334, -13.719], [-8.188, 5.533, -13.591], [-5.787, 7.764, -13.563], [-1.789, 1.458, -13.433], [0.531, 3.763, -13.43], [-5.218, 4.904, -13.428], [-2.925, 7.219, -13.414], [-3.487, 3.168, -11.537], [-1.21, 5.504, -11.519], [-7.046, 4.417, -11.251], [2.349, 4.268, -11.239], [-0.023, 1.879, -11.03], [-4.683, 6.606, -10.954], [0.068, 4.845, -8.775], [-0.024, 2.197, -8.221], [-4.609, 7.273, -8.267], [-4.663, 2.782, -8.071], [-2.39, 2.312, -6.504], [-2.382, 6.94, -6.576], [2.457, 2.265, -6.618], [-2.32, 4.639, -4.92], [-6.959, 4.639, -4.92], [2.32, 4.639, -4.92], [0.0, 0.0, -3.28], [0.0, 4.639, -3.28], [-4.639, 4.639, -3.28], [0.0, 2.32, -1.64], [0.0, 6.959, -1.64], [-4.639, 6.959, -1.64], [-2.32, 6.959, 0.0], [2.32, 2.32, 0.0], [-2.32, 2.32, 0.0], [-6.959, 4.639, 1.64], [2.32, 4.639, 1.64], [-2.32, 4.639, 1.64], [0.0, 4.639, 3.28], [-4.639, 4.639, 3.28], [0.0, 0.0, 3.28], [0.0, 6.959, 4.92], [-4.639, 6.959, 4.92], [0.0, 2.32, 4.92], [2.268, 2.45, 6.617], [-2.337, 2.243, 6.574], [-2.325, 6.88, 6.503], [-1.857, 4.606, 8.064], [2.641, 4.661, 8.266], [-7.079, 4.608, 8.219], [-4.433, 4.698, 8.783], [1.977, 4.606, 10.956], [-7.387, 4.607, 11.03], [-4.996, 6.972, 11.237], [-0.209, 2.226, 11.251], [-3.755, 3.411, 11.516], [-1.46, 5.784, 11.535], [-2.05, 1.71, 13.415], [0.273, 4.051, 13.431], [-5.507, 5.16, 13.43], [-3.173, 7.479, 13.434], [3.137, 3.479, 13.56], [0.903, 1.083, 13.593], [-2.609, 4.6, 13.708], [-0.298, 6.928, 13.716], [-0.862, 2.847, 15.752], [-4.367, 6.348, 15.742], [1.45, 5.179, 15.776], [-6.678, 4.026, 15.77], [4.337, 4.597, 15.786], [2.026, 2.288, 15.789], [-3.771, 3.442, 15.907], [-1.457, 5.756, 15.908], [0.284, 4.013, 18.124], [3.175, 3.45, 18.096], [-2.026, 1.702, 18.124], [-2.609, 4.595, 18.163], [-3.203, 7.498, 18.098], [0.865, 1.121, 18.096], [-0.291, 6.917, 18.161], [-5.513, 5.188, 18.099], [1.445, 5.18, 20.457], [4.337, 4.599, 20.43], [-0.864, 2.851, 20.458], [-1.455, 5.751, 20.453], [-6.677, 4.024, 20.39], [2.027, 2.289, 20.43], [-3.764, 3.441, 20.453], [-4.36, 6.345, 20.387]]}, "structure_relaxed_in_r2scan": {"lattice_angstrom": [[4.639, 4.639, 0.0], [-9.278, 4.639, 0.0], [-4.353, -0.303, 38.509]], "species": ["Ta", "Ta", "Ta", "Ta", "Ta", "Ta", "Ta", "Ta", "Ta", "Ta", "Ta", "Ta", "Ta", "Ta", "Ta", "Ta", "Te", "Te", "Te", "Te", "Cd", "Cd", "Cd", "Te", "Te", "Te", "Cd", "Cd", "Cd", "Te", "Te", "Te", "Cd", "Cd", "Cd", "Te", "Te", "Te", "Cd", "Cd", "Cd", "Te", "Te", "Te", "Cd", "Cd", "Cd", "Te", "Te", "Te", "Cd", "Cd", "Cd", "Te", "Te", "Te", "Cd", "Cd", "Cd", "Te", "Te", "Te", "Te", "Ta", "Ta", "Ta", "Ta", "Ta", "Ta", "Ta", "Ta", "Ta", "Ta", "Ta", "Ta", "Ta", "Ta", "Ta", "Ta", "Ta", "Ta", "Ta", "Ta", "Ta", "Ta", "Ta", "Ta", "Ta", "Ta", "Ta", "Ta", "Ta", "Ta", "Ta", "Ta"], "cartesian_positions_angstrom": [[-3.505, 3.181, -15.951], [-1.175, 5.5, -15.95], [-6.961, 6.655, -15.802], [-4.654, 8.962, -15.803], [-0.606, 2.595, -15.79], [-4.063, 6.079, -15.813], [1.722, 4.918, -15.782], [-6.4, 3.759, -15.818], [-0.029, 6.668, -13.753], [-2.338, 4.338, -13.744], [-8.185, 5.538, -13.614], [-5.758, 7.767, -13.572], [-1.768, 1.46, -13.481], [0.52, 3.768, -13.482], [-5.201, 4.925, -13.491], [-2.926, 7.221, -13.466], [-3.471, 3.156, -11.574], [-1.2, 5.516, -11.569], [-7.021, 4.429, -11.305], [2.342, 4.256, -11.286], [-0.031, 1.936, -11.057], [-4.641, 6.597, -10.98], [-0.001, 4.849, -8.683], [-0.048, 2.188, -8.222], [-4.598, 7.297, -8.274], [-4.679, 2.807, -8.073], [-2.427, 2.312, -6.495], [-2.385, 6.941, -6.573], [2.459, 2.264, -6.628], [-2.32, 4.639, -4.92], [-6.959, 4.639, -4.92], [2.32, 4.639, -4.92], [0.0, 0.0, -3.28], [0.0, 4.639, -3.28], [-4.639, 4.639, -3.28], [0.0, 2.32, -1.64], [0.0, 6.959, -1.64], [-4.639, 6.959, -1.64], [-2.32, 6.959, 0.0], [2.32, 2.32, 0.0], [-2.32, 2.32, 0.0], [-6.959, 4.639, 1.64], [2.32, 4.639, 1.64], [-2.32, 4.639, 1.64], [0.0, 4.639, 3.28], [-4.639, 4.639, 3.28], [0.0, 0.0, 3.28], [0.0, 6.959, 4.92], [-4.639, 6.959, 4.92], [0.0, 2.32, 4.92], [2.265, 2.453, 6.629], [-2.338, 2.249, 6.573], [-2.328, 6.847, 6.495], [-1.832, 4.595, 8.072], [2.66, 4.675, 8.272], [-7.088, 4.584, 8.222], [-4.428, 4.63, 8.688], [1.97, 4.627, 10.98], [-7.336, 4.587, 11.057], [-5.006, 6.974, 11.283], [-0.206, 2.235, 11.305], [-3.754, 3.423, 11.569], [-1.468, 5.787, 11.573], [-2.054, 1.693, 13.474], [0.292, 4.058, 13.481], [-5.51, 5.145, 13.474], [-3.166, 7.483, 13.486], [3.127, 3.49, 13.572], [0.905, 1.071, 13.612], [-2.6, 4.595, 13.752], [-0.293, 6.926, 13.743], [-0.868, 2.862, 15.818], [-4.357, 6.336, 15.78], [1.437, 5.182, 15.814], [-6.664, 4.024, 15.787], [4.331, 4.599, 15.804], [2.02, 2.298, 15.803], [-3.762, 3.438, 15.947], [-1.454, 5.759, 15.952], [0.278, 4.027, 18.117], [3.175, 3.46, 18.048], [-2.041, 1.704, 18.11], [-2.616, 4.601, 18.152], [-3.194, 7.503, 18.053], [0.861, 1.12, 18.055], [-0.291, 6.923, 18.141], [-5.516, 5.188, 18.057], [1.435, 5.191, 20.452], [4.34, 4.609, 20.396], [-0.874, 2.854, 20.459], [-1.465, 5.765, 20.446], [-6.688, 4.031, 20.363], [2.02, 2.288, 20.39], [-3.783, 3.45, 20.454], [-4.362, 6.355, 20.353]]}}, {"contact_face": "(100)", "contact_strains_percent": [-0.7, -0.7], "area_angstrom2": 43.0, "formula": "Cd12Ta32Te17", "electron_barrier_eV": 0.56, "hole_barrier_eV": 0.69, "interface_energy_J_per_m2": 0.76, "rough_electron_barriers_at_the_semiconductors_upper_and_lower_faces_from_the_field_in_its_middle_eV": [0.47, 0.64], "k_mesh": [4, 4, 1], "largest_force_eV_per_angstrom": 0.111, "relaxation_settled": true, "thickest_mixed_layer_angstrom": 0.0, "contact_atoms": 32, "contact_atoms_over_3.6_angstrom_from_the_semiconductors": 19, "structure_from_the_learned_potential": {"lattice_angstrom": [[4.639, 4.639, 0.0], [-4.639, 4.639, 0.0], [4.588, -0.048, 37.982]], "species": ["Ta", "Ta", "Ta", "Ta", "Ta", "Ta", "Ta", "Ta", "Te", "Te", "Cd", "Te", "Te", "Cd", "Cd", "Te", "Te", "Cd", "Cd", "Te", "Te", "Cd", "Cd", "Te", "Te", "Cd", "Cd", "Te", "Te", "Cd", "Cd", "Te", "Te", "Cd", "Te", "Te", "Te", "Ta", "Ta", "Ta", "Ta", "Ta", "Ta", "Ta", "Ta", "Ta", "Ta", "Ta", "Ta", "Ta", "Ta", "Ta", "Ta", "Ta", "Ta", "Ta", "Ta", "Ta", "Ta", "Ta", "Ta"], "cartesian_positions_angstrom": [[2.341, 4.658, -14.537], [-2.3, 4.658, -14.534], [0.024, 6.986, -14.446], [0.024, 2.346, -14.445], [0.021, 4.676, -12.974], [-2.288, 6.972, -12.968], [-2.289, 2.325, -12.967], [-4.625, 4.674, -12.965], [-2.304, 4.647, -11.294], [2.332, 4.646, -11.28], [4.637, 4.648, -8.619], [0.003, 6.656, -8.239], [0.001, 2.636, -8.231], [-2.318, 2.319, -6.561], [2.325, 2.32, -6.563], [-2.32, 4.639, -4.92], [2.32, 4.639, -4.92], [4.639, 4.639, -3.28], [0.0, 4.639, -3.28], [0.0, 2.32, -1.64], [0.0, 6.959, -1.64], [2.32, 6.959, 0.0], [2.32, 2.32, 0.0], [-2.32, 4.639, 1.64], [2.32, 4.639, 1.64], [4.639, 4.639, 3.28], [0.0, 4.639, 3.28], [0.0, 2.32, 4.92], [0.0, 6.959, 4.92], [2.322, 6.955, 6.559], [2.322, 2.315, 6.555], [1.998, 4.631, 8.235], [-2.011, 4.64, 8.239], [-0.007, 9.264, 8.62], [-4.668, 4.6, 11.833], [-2.355, 6.928, 11.933], [-0.038, 4.606, 11.924], [-0.081, 2.268, 13.521], [-2.371, 4.563, 13.529], [0.009, 6.939, 13.525], [2.303, 4.653, 13.527], [-2.354, 6.926, 15.063], [-0.035, 4.605, 15.099], [-2.354, 2.284, 15.093], [-4.673, 4.605, 15.133], [-2.35, 4.613, 16.748], [-0.025, 2.288, 16.747], [-0.041, 6.922, 16.747], [2.284, 4.598, 16.747], [-4.67, 4.608, 18.448], [-2.35, 2.288, 18.456], [-2.351, 6.927, 18.446], [-0.031, 4.608, 18.451], [2.29, 4.608, 20.108], [-0.03, 6.929, 20.1], [-0.028, 2.29, 20.1], [-2.348, 4.611, 20.108], [-0.029, 4.61, 21.811], [-2.348, 6.93, 21.81], [-2.348, 2.291, 21.808], [-4.668, 4.61, 21.809]]}, "structure_relaxed_in_r2scan": {"lattice_angstrom": [[4.639, 4.639, 0.0], [-4.639, 4.639, 0.0], [4.589, -0.051, 38.016]], "species": ["Ta", "Ta", "Ta", "Ta", "Ta", "Ta", "Ta", "Ta", "Te", "Te", "Cd", "Te", "Te", "Cd", "Cd", "Te", "Te", "Cd", "Cd", "Te", "Te", "Cd", "Cd", "Te", "Te", "Cd", "Cd", "Te", "Te", "Cd", "Cd", "Te", "Te", "Cd", "Te", "Te", "Te", "Ta", "Ta", "Ta", "Ta", "Ta", "Ta", "Ta", "Ta", "Ta", "Ta", "Ta", "Ta", "Ta", "Ta", "Ta", "Ta", "Ta", "Ta", "Ta", "Ta", "Ta", "Ta", "Ta", "Ta"], "cartesian_positions_angstrom": [[2.34, 4.656, -14.526], [-2.302, 4.659, -14.524], [0.018, 6.977, -14.448], [0.021, 2.34, -14.446], [0.02, 4.661, -12.994], [-2.299, 6.977, -12.986], [-2.3, 2.334, -12.99], [-4.622, 4.659, -12.997], [-2.303, 4.658, -11.282], [2.339, 4.652, -11.276], [4.64, 4.641, -8.615], [0.004, 6.657, -8.241], [0.003, 2.626, -8.241], [-2.316, 2.32, -6.568], [2.323, 2.319, -6.568], [-2.32, 4.639, -4.92], [2.32, 4.639, -4.92], [4.639, 4.639, -3.28], [0.0, 4.639, -3.28], [0.0, 2.32, -1.64], [0.0, 6.959, -1.64], [2.32, 6.959, 0.0], [2.32, 2.32, 0.0], [-2.32, 4.639, 1.64], [2.32, 4.639, 1.64], [4.639, 4.639, 3.28], [0.0, 4.639, 3.28], [0.0, 2.32, 4.92], [0.0, 6.959, 4.92], [2.319, 6.955, 6.558], [2.319, 2.317, 6.563], [2.005, 4.638, 8.228], [-2.018, 4.634, 8.228], [-0.007, 9.272, 8.612], [-4.667, 4.606, 11.834], [-2.35, 6.927, 11.916], [-0.031, 4.607, 11.871], [-0.099, 2.28, 13.518], [-2.357, 4.545, 13.527], [0.038, 6.933, 13.518], [2.297, 4.67, 13.526], [-2.35, 6.927, 15.021], [-0.03, 4.607, 15.105], [-2.35, 2.288, 15.125], [-4.67, 4.607, 15.119], [-2.346, 4.642, 16.741], [-0.007, 2.289, 16.773], [-0.055, 6.923, 16.772], [2.287, 4.578, 16.741], [-4.67, 4.608, 18.466], [-2.349, 2.287, 18.492], [-2.35, 6.927, 18.496], [-0.031, 4.608, 18.466], [2.289, 4.587, 20.167], [-0.046, 6.928, 20.106], [-0.015, 2.288, 20.105], [-2.35, 4.625, 20.167], [-0.03, 4.604, 21.898], [-2.351, 6.929, 21.886], [-2.353, 2.291, 21.884], [-4.668, 4.602, 21.895]]}}], "notes_on_the_results": {"notes": ["in cells 1 and 2 the two interfaces together are rich in the semiconductor's anions, as the search could choose among a face's endings and add atoms; a real contact with fewer to draw on could have another barrier", "the chemical potentials given are in the middle of the range that the two crystals allow; the search could add or remove atoms at those, as if from a reservoir, and the interface energy includes what that gained; had the two crystals been their only source, with pure elements left over, the same cells would give about 1.1 J/m², or less if those elements reacted in turn", "the calculated gap is 0.2 to 0.4 eV narrower than the measured one"]}, "run_times": ["structure search with the learned potential PET-MAD, 2 runs (61 to 95 atoms): 352 to 479 s each on 16 vCPUs (AMD EPYC).", "r²SCAN relaxation in our DFT code, 2 runs (61 to 95 atoms): 101 to 121 s each on 16 vCPUs (AMD EPYC).", "r²SCAN single point in our DFT code (95 atoms): 593 s on 16 vCPUs (AMD EPYC).", "r²SCAN single point in our DFT code (61 atoms): 55 s on 16 vCPUs (AMD EPYC)."]}